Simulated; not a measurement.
{"formula": "BaIr2Sn2", "space_group": "I4/mmm", "property": "relaxed structure and formation energy", "method": {"name": "r²SCAN", "program": "our DFT code", "known_error": "On alloys and other crystals with few anions or none in our tests, it missed measured formation enthalpies by 0.05 eV per atom and volumes by 1.5% on average. Its competing phases and elements may have used any of our builds. Put on one zero, their energies agreed within 0.13 meV per atom in nine of ten, but about one magnetic run in fifty ended in another state."}, "notes": ["A learned potential took the relaxation's first steps, and DFT finished it. No distortion of lower symmetry was looked for, except any that an order of spins or orbitals brings, so the crystal may be unstable against one.", "The values with spin–orbit coupling rest on a further run, with no atom moved. All the others leave it out. In our tests on six compounds, our DFT code and VASP differed by 0.01 eV per atom on average in the coupling's effect on the formation energy.", "The hull is built from a list of measured and predicted phases of these elements, in the same method. Most of those were relaxed by a learned potential and then loosely by DFT, which in a few left the potential's cell as it was.", "In our tests the cohesive energies of 22 transition metals missed by 0.4 eV per atom on average, and a compound carries its elements' errors in proportion.", "The states at the Fermi level are averaged over about 0.1 eV.", "The formation energy is relative to bcc Ba, fcc Ir and grey Sn.", "r²SCAN puts grey tin, the reference for Sn, about 0.1 eV per atom too far below white tin, the metal (against the real difference in Mehl et al., arXiv:2010.07168). So a metal's formation energy can be about 0.1 eV too high for each Sn atom, as our fit to measured intermetallics also finds, with a wide scatter. That changes its energy above the hull only where elemental Sn is a competing phase."], "structure": {"cell": {"a": 4.471, "c": 12.03}, "sites": [["Ba", "2a", 0, 0, 0], ["Ir", "4d", 0, 0.5, 0.25], ["Sn", "4e", 0, 0, 0.3636]], "relaxed_in": "r²SCAN", "before_relaxation": {"source": "a calculated one from the Alexandria database", "space_group": "I4/mmm", "cell": {"a": 4.5, "c": 12.089}, "sites": [["Ba", "2a", 0, 0, 0], ["Ir", "4d", 0, 0.5, 0.25], ["Sn", "4e", 0, 0, 0.365]]}}, "values": {"formation_energy_eV_per_atom": -0.47, "energy_above_hull_meV_per_atom": 27, "cohesive_energy_eV_per_atom": 5.03, "band_gap_eV": 0.0, "states_at_fermi_level_per_eV_per_atom": 0.27, "unenhanced_sommerfeld_coefficient_mJ_per_K2_per_mol_of_atoms": 0.63, "density_g_per_cm3": 10.48, "volume_Å3_per_atom": 24.05, "magnetic_order": "none", "formation_energy_with_spin_orbit_eV_per_atom": -0.452, "band_gap_with_spin_orbit_eV": 0.0, "states_at_fermi_level_with_spin_orbit_per_eV_per_atom": 0.27, "dimensions_of_bonding": 3, "is_polar": false, "nearest_neighbours_Å": {"Ir–Sn": 2.62, "Ba–Sn": 3.56}, "neighbours": {"Ba": "8 Sn at 3.56 Å and 8 Ir at 3.75 Å", "Ir": "4 Sn at 2.62 Å, 4 Ir at 3.16 Å and 4 Ba at 3.75 Å", "Sn": "4 Ir at 2.62 Å, 1 Sn at 3.28 Å and 4 Ba at 3.56 Å"}, "lowest_mixture_of_other_formulas": [{"formula": "Ba2Ir4Sn5", "space_group": "Cmcm", "share_of_atoms": 0.88, "formation_energy_eV_per_atom": -0.516, "structure_is_by_analogy": true}, {"formula": "BaIr2", "space_group": "P4_332", "share_of_atoms": 0.12, "formation_energy_eV_per_atom": -0.362, "structure_is_by_analogy": true}], "energy_above_that_mixture_meV_per_atom": 27}, "notes_on_the_results": {"notes": ["Another structure of this formula, one from OQMD in space group P4/nmm, lies 13 meV per atom below the crystal. That structure has a formation energy of −0.483 eV per atom and 23.3 Å³ per atom, and is listed with 10 atoms in its primitive cell. On its own mesh of k-points, that structure's gap is zero in r²SCAN.", "No lower state came from starting with parallel spins.", "Its electrons could fill whole bands, but these overlap the next by at least 1.82 eV."]}, "run_times": {"relaxation_and_ground_state": ["The learned potential PET-MAD, first guess at the structure, which DFT may not use (5 atoms): 18 s on 4 vCPUs (AMD EPYC).", "Our DFT code, r²SCAN single point, 5 runs (5 atoms): from 8 s (256 k-points, light settings) to 14 s (864 k-points) on 4 vCPUs (AMD EPYC), summing to 55 s.", "Our DFT code, r²SCAN relaxation (5 atoms, 400 k-points, 5 steps): 16 s on 4 vCPUs (AMD EPYC).", "Our DFT code, r²SCAN relaxation (5 atoms, 864 k-points, 5 steps): 10 s on 16 vCPUs (AMD EPYC).", "Our DFT code, r²SCAN single point with band energies (5 atoms, 400 k-points, bands at 172 k-points): 23 s on 4 vCPUs (AMD EPYC).", "Our DFT code, r²SCAN single point with density of states (5 atoms, 147 k-points, 1,176-point k-mesh for the density of states): 13 s on 4 vCPUs (AMD EPYC).", "Our DFT code, r²SCAN+SOC single point with density of states (5 atoms, 147 k-points, 1,176-point k-mesh for the density of states): 10 s on 16 vCPUs (AMD EPYC).", "Together these used 14 vCPU-minutes."]}}